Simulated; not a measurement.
{"formula": "Cd3Ge5Cl16", "space_group": "Cm", "property": "orbital make-up of the electronic states", "method": {"name": "r²SCAN+rVV10, with Löwdin's projections of the states", "program": "our DFT code", "known_error": "In our tests on 61 crystals, our DFT code and VASP agreed within 0.05 eV on a centre and 1 point on a share nine times in ten, but another choice of orbitals often changes a share by 10 to 60% of itself, and typically moves a centre by 0.1 eV, or by 0.3 for an early metal's d and 0.7 for a metal's p."}, "notes": ["Our DFT code projects the states on free atoms' orbitals, made orthogonal by Löwdin's method, and our own script averages over energy, so counts and shares are approximate.", "A shell's centre is the mean energy of the middle 80% of its filled states, over all its element's atoms, and its marks are the means around their 10% and 90% points. Its count includes its share of the bonds, so a formally empty shell has one too.", "In our tests against measurement (in arXiv:1505.05245 and arXiv:2007.11150), r²SCAN put the d states of Zn and Cd 1.6 to 3.2 eV too high.", "Energies are from the valence-band top, and states are counted down to −17 eV. A shell may have gaps between its marks, so its centre is a mean and needn't be a level. Weight in a distant band can pull a mark far out, and the centre too.", "The shares of the highest filled and the lowest empty state are means over any states that are degenerate with them. Those within 0.3 eV can differ, since a flatter band nearby can outweigh that state.", "The rest of the states lies in shells that aren't named, such as most elements' outer s, or in no orbital, as between the atoms. Most metals' empty p shells aren't projected on, so their neighbours' counts and shares take in part of that weight.", "The remaining notes are on the crystal's structure and ground state.", "The gap of a halide in r²SCAN+rVV10 is typically 25 to 35% too narrow, by our tests."], "caution": "The crystal's structure or ground state is in some doubt; see the notes after the results.", "structure": {"cell": {"a": 13.562, "b": 7.741, "c": 12.524, "beta": 92.18}, "sites": [["Cd", "2a", 0, 0, 0], ["Cd", "4b", 0.0688, 0.2529, 0.5075], ["Ge", "2a", 0.3064, 0, 0.5062], ["Ge", "2a", 0.4978, 0, 0.256], ["Ge", "2a", 0.8354, 0, 0.7562], ["Ge", "4b", 0.2477, 0.2399, 0.0064], ["Cl", "2a", 0.1554, 0, 0.3888], ["Cl", "2a", 0.1655, 0, 0.8846], ["Cl", "2a", 0.3141, 0, 0.1324], ["Cl", "2a", 0.5066, 0, 0.6237], ["Cl", "2a", 0.6474, 0, 0.3819], ["Cl", "2a", 0.6834, 0, 0.8682], ["Cl", "2a", 0.8486, 0, 0.1189], ["Cl", "2a", 0.9912, 0, 0.6059], ["Cl", "4b", 0.0967, 0.2481, 0.1019], ["Cl", "4b", 0.2387, 0.2244, 0.6134], ["Cl", "4b", 0.4219, 0.278, 0.8588], ["Cl", "4b", 0.4295, 0.2355, 0.3559]], "relaxed_in": "r²SCAN+rVV10", "starting_structure": "a calculated one from the Alexandria database"}, "values": {"filled_shells": {"Cd 4d": {"electrons_per_atom": 10.0, "centre_eV": -7.54, "lower_mark_eV": -7.8, "upper_mark_eV": -6.9}, "Ge 4s": {"electrons_per_atom": 1.9, "centre_eV": -5.46, "lower_mark_eV": -9.8, "upper_mark_eV": -0.2}, "Ge 4p": {"electrons_per_atom": 1.5, "centre_eV": null, "lower_mark_eV": null, "upper_mark_eV": -1.6}, "Cl 3p": {"electrons_per_atom": 5.5, "centre_eV": -2.52, "lower_mark_eV": -4.7, "upper_mark_eV": -1.1}}, "shares_within_0.3_eV_of_the_valence_band_top_percent": {"Cl 3p": 65, "Ge 4s": 28, "Ge 4p": 5, "the rest": 1}, "shares_within_0.3_eV_of_the_conduction_band_bottom_percent": {"Ge 4p": 52, "Cl 3p": 14, "Ge 4s": 1, "the rest": 33}, "shares_of_the_highest_filled_state_percent": {"Cl 3p": 66, "Ge 4s": 29, "Ge 4p": 5, "the rest": 1}, "shares_of_the_lowest_empty_state_percent": {"Ge 4p": 46, "Cl 3p": 14, "Ge 4s": 1, "the rest": 39}}, "ground_state": {"method": "r²SCAN+rVV10", "program": "our DFT code", "energy_above_hull_meV_per_atom": 54, "magnetic_order": "none"}, "notes_on_the_results": {"notes": ["Part of Ge 4p lies far down, among the s bands, which pull its lower mark down to −14.9 eV, and can pull its centre too, which comes out at −4.96 eV, so neither is given as a value.", "The remaining notes are on the crystal's structure and ground state.", "The crystal's strongest bonds, judged by their lengths, formed layers before its relaxation, and now form a three-dimensional network."]}, "run_times": {"this_property": ["Our DFT code, r²SCAN+rVV10 single point with density of states (24 atoms, 48 k-points, 405-point k-mesh for the density of states): 3.3 min on 16 vCPUs (Intel Xeon)."]}}